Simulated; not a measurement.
{"formula": "K2(OH)Br", "space_group": "P2_1/m", "property": "surface energy and band edges", "of": {"face": "(1 0 0)", "termination": "O, with 2 K at 0.13 Å beneath it as cut"}, "method": {"name": "r²SCAN on a slab, with HSE06 for the band edges that are marked so", "program": "dft", "known_error": "In our tests on ten faces, ionisation energies were on average 0.4 eV off in HSE06 and 0.8 in r²SCAN, and up to 1.1 and 1.7 too low (MgO), and seven faces' affinities 0.3 and 0.4 eV off on average, and up to 0.9 and 1.2; the surface energy is untested."}, "notes": ["The band edges are the crystal's own, and leave out the face's states in the gap.", "The cut breaks 5.6 K–Br (3.38 Å) and 5.6 K–O (2.55 Å) bonds per nm², for the two new faces together.", "The slab is bare and stoichiometric. A learned potential (PET-OMat) chose its cut and starting positions, from which r²SCAN relaxed it, with its middle held. A reconstruction may have been missed.", "The remaining notes are on the crystal's structure and ground state.", "The gap in r²SCAN is typically 20 to 30% too narrow, by our tests."], "structure": {"cell": {"a": 6.71, "b": 4.248, "c": 8.47, "beta": 108.15}, "sites": [["K", "2e", 0.205, 0.25, 0.3818], ["K", "2e", 0.2098, 0.25, 0.966], ["O", "2e", 0.8135, 0.25, 0.8281], ["H", "2e", 0.6622, 0.25, 0.7887], ["Br", "2e", 0.6784, 0.25, 0.3]], "relaxed_in": "r²SCAN", "starting_structure": "a calculated one from the Materials Project", "slab": {"atoms": 30, "thickness_A": 19.1, "surface_cell": {"a": 4.25, "b": 8.47, "gamma": 90.0}}}, "values": {"surface_energy_J_per_m2": 0.22, "ionisation_energy_eV": 4.88, "electron_affinity_eV": 0.58, "ionisation_energy_hse06_eV": 5.65, "electron_affinity_hse06_eV": 0.47, "filled_surface_states_above_valence_top_eV": 0.17, "tensile_surface_stress_averaged_over_directions_N_per_m": 0.4, "outer_atoms_move_out_from_slab_middle_A": {"O": -0.05}}, "ground_state": {"method": "r²SCAN", "program": "dft", "energy_above_hull_meV_per_atom": 3, "magnetic_order": "none"}, "notes_on_the_results": {"notes": ["Another cut of this face gives 0.16 J/m²."]}, "run_times": {"this_property": ["The learned potential PET-OMat, first guess at the structure, which DFT may not use (10 atoms): 7 s on 4 vCPUs (AMD EPYC).", "The learned potential PET-OMat, screening and relaxations of candidate slabs, 3 runs (at most 128 atoms): from 96 s (1 face) to 7.0 min (14 faces) on 16 vCPUs (AMD EPYC), summing to 10 min.", "r²SCAN relaxation in a fixed cell, 10 runs (cell with vacuum): from 8 s (20 atoms, 8 k-points, 4 steps) to 37 s (60 atoms, 6 k-points, 5 steps) on 16 vCPUs (AMD EPYC), summing to 3.0 min.", "r²SCAN single point, 9 runs: from 7 s (10 atoms, 45 k-points) to 18 s (20 atoms, 15 k-points, cell with vacuum) on 4 vCPUs (AMD EPYC), summing to 1.9 min.", "r²SCAN single point, 9 runs (cell with vacuum): from 7 s (30 atoms, 15 k-points) to 21 s (60 atoms, 6 k-points) on 16 vCPUs (AMD EPYC), summing to 2.0 min.", "r²SCAN single point with band energies, 5 runs (cell with vacuum): from 18 s (30 atoms, 15 k-points, bands at 26 k-points) to 44 s (60 atoms, 6 k-points, bands at 17 k-points) on 16 vCPUs (AMD EPYC), summing to 2.4 min.", "r²SCAN single point with band energies, 2 runs (10 atoms, bands at 1 k-point): 6 s (30 k-points) and 7 s (45 k-points) on 4 vCPUs (AMD EPYC).", "HSE06 single point with band energies (10 atoms, 30 k-points, bands at 3 k-points): 10 s on 16 vCPUs (AMD EPYC).", "HSE06 single point, 5 runs (cell with vacuum): from 18 s (20 atoms, 6 k-points) to 56 s (40 atoms, 4 k-points) on 16 vCPUs (AMD EPYC), summing to 2.7 min.", "Together these used 5.7 vCPU-hours.", "These runs were for 5 cuts of its faces together."]}}